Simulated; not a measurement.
{"formula": "Ga2Te2BrCl", "space_group": "Cm", "property": "effective masses", "method": {"name": "r²SCAN+rVV10 without spin–orbit coupling or phonons, as the bare bands' conductivity masses, averaged over each edge's carriers at 300 K", "program": "The DFT code and BoltzTraP2 26.3.1", "known_error": "In our tests against HSE06 with spin–orbit coupling, r²SCAN's mean masses were 8% off for the electrons of 12 semiconductors and 13% off for the holes of nine, which were mostly too light."}, "notes": ["A carrier's mass is the harmonic mean over directions.", "The distance to the next band is the least at one k-point, among the states within 0.1 eV of the edge.", "Spin–orbit coupling on its heavy atoms can change the masses markedly.", "Coordinates of k are in the reciprocal axes of the conventional cell.", "The remaining notes are on the crystal's structure and ground state.", "The gap in r²SCAN+rVV10 is typically 20 to 30% too narrow, by our tests.", "With spin–orbit coupling a gap in r²SCAN+rVV10 is usually too narrow, so it needn't be nearer the real one than the gap without."], "caution": "The crystal's structure or ground state is in some doubt; see the notes after the results.", "structure": {"cell": {"a": 15, "b": 4.061, "c": 6.244, "beta": 93.28}, "sites": [["Ga", "2a", 0, 0, 0], ["Ga", "2a", 0.3279, 0, 0.0767], ["Te", "2a", 0.4928, 0, 0.2702], ["Te", "2a", 0.835, 0, 0.8069], ["Br", "2a", 0.1099, 0, 0.757], ["Cl", "2a", 0.2244, 0, 0.304]], "relaxed_in": "r²SCAN+rVV10", "starting_structure": "a calculated one from the Open Quantum Materials Database"}, "values": {"electron_mass_mₑ": 0.33, "electron_masses_by_direction_mₑ": {"along b": 0.15, "at 17° from c": 0.53, "at 17° from the normal to the bc plane": 3.4}, "electron_density_of_states_mass_mₑ": 0.64, "effective_density_of_conduction_states_at_300_K_per_cm3": 1.3e+19, "conduction_bottom_at": "zone-boundary point k = (0, 0, 0.5)", "distance_to_the_next_conduction_band_eV": 2.21, "hole_mass_mₑ": 0.77, "hole_masses_by_direction_mₑ": {"along b": 0.36, "at 16° from [101]": 1.4, "at 29° from [10−1]": 2.5}, "hole_density_of_states_mass_mₑ": 1.2, "effective_density_of_valence_states_at_300_K_per_cm3": 3.4e+19, "valence_top_at": "Γ", "distance_to_the_next_valence_band_eV": 0.02}, "ground_state": {"method": "r²SCAN+rVV10", "program": "dft", "energy_above_hull_meV_per_atom": 50, "magnetic_order": "none"}, "notes_on_the_results": {"notes": ["The remaining notes are on the crystal's structure and ground state.", "The crystal's relaxation moved far from the starting structure."]}, "run_times": {"this_property": ["r²SCAN+rVV10 single point with band energies (6 atoms, 48 k-points, bands at 82 k-points): 25 s on 4 vCPUs (Intel Xeon).", "r²SCAN+rVV10 single point with band energies, 4 runs (6 atoms, 48 k-points): from 12 s (bands at 254 k-points) to 20 s (bands at 320 k-points) on 16 vCPUs (Intel Xeon), summing to 65 s.", "BoltzTraP2, band interpolation and Boltzmann transport (6 atoms, 3 bands, 565 irreducible k-points): 4 s on 4 vCPUs (AMD EPYC).", "Together these used 19 vCPU-minutes."]}}